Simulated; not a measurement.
{"formula": "NbIrSn", "space_group": "F-43m", "property": "phonon spectrum", "method": {"name": "harmonic phonons by finite displacements in r²SCAN", "program": "The DFT code for the forces and phonopy 4.13 for the interpolation, with our own scripts for the force constants and sums", "known_error": "In our tests of r²SCAN on insulators without moments, the highest optical frequency at Γ, without any longitudinal shift, was typically 1.3% from the measured one (91 crystals) and the entropy at 298 K 1.2% (62), with nine in ten within about 6 and 4%, but one soft polar mode was 30% too low."}, "notes": ["The force constants are from frozen waves at 8 distinct wavevectors, on a superlattice that is at least 17 Å across.", "The LO–TO splitting is from Born charges and ε∞ found by perturbation theory with r²SCAN.", "The optical frequencies at Γ are without the shift of the longitudinal modes.", "The sums over the modes are given whether or not the crystal survives to each temperature, and leave out anharmonicity and thermal expansion.", "An instability between the calculated wavevectors could be missed, as could a weak one to a uniform strain.", "The Debye temperature is that of a Debye spectrum with the same mean frequency, and can lie far from the usual one, which rests on the sound waves.", "The dispersion's lines are in the reciprocal axes of the conventional cell, and run from Γ up to the wave that doubles the primitive cell. A point with * is interpolated, which is least sure for the lowest branches, and can make a real mode imaginary. At ζ = 0 the longitudinal modes have their shift for that direction.", "The values leave out spin–orbit coupling.", "The remaining notes are on the crystal's structure and ground state.", "In an intermetallic compound, boride, carbide or silicide of a transition metal, the gap in r²SCAN can be too wide as well as too narrow."], "values": {"has_imaginary_modes": false, "highest_frequency_cm-1": 246, "optical_frequencies_at_gamma_cm-1": [189, 189, 189, 194, 194, 194], "highest_longitudinal_frequency_at_gamma_cm-1": 239, "frequencies_at_zone_boundary_cm-1": {"L": [93, 93, 158, 178, 178, 182, 202, 202, 237], "X": [96, 96, 128, 165, 165, 178, 229, 229, 243]}, "dispersion_cm-1": {"(ζ, 0, 0)": {"ζ = 0": [0, 0, 0, 189, 189, 189, 194, 194, 239], "ζ = 1/4*": [35, 35, 66, 182, 187, 187, 199, 199, 241], "ζ = 1/2": [66, 66, 123, 163, 180, 180, 212, 212, 244], "ζ = 3/4*": [87, 87, 138, 164, 170, 170, 224, 224, 244], "ζ = 1": [96, 96, 128, 165, 165, 178, 229, 229, 243]}, "(ζ, ζ, 0)": {"ζ = 0": [0, 0, 0, 189, 189, 189, 194, 194, 239], "ζ = 1/4*": [47, 50, 91, 181, 185, 192, 196, 203, 240], "ζ = 1/2": [87, 94, 136, 163, 173, 192, 204, 220, 240], "ζ = 3/4*": [99, 108, 134, 153, 166, 184, 219, 227, 245], "ζ = 1": [96, 96, 128, 165, 165, 178, 229, 229, 243]}, "(ζ, ζ, ζ)": {"ζ = 0": [0, 0, 0, 189, 189, 189, 194, 194, 239], "ζ = 1/8*": [30, 30, 59, 188, 188, 189, 195, 195, 239], "ζ = 1/4": [59, 59, 109, 185, 185, 189, 198, 198, 240], "ζ = 3/8*": [83, 83, 144, 181, 181, 184, 201, 201, 239], "ζ = 1/2": [93, 93, 158, 178, 178, 182, 202, 202, 237]}}, "density_of_states": {"bin_width_cm-1": 20, "percent_of_modes": [0, 1, 2, 4, 13, 5, 6, 10, 14, 14, 14, 9, 9]}, "mean_frequency_cm-1": 166, "mean_frequency_by_element_cm-1": {"Nb": 197, "Ir": 141, "Sn": 161}, "debye_temperature_of_the_mean_frequency_K": 319, "widest_gap_cm-1": 0, "zero_point_energy_meV_per_atom": 31.0, "vibrational_free_energy_meV_per_atom": {"50 K": 31, "100 K": 27, "200 K": 9, "298 K": -20, "600 K": -151, "1000 K": -386}, "vibrational_entropy_J_per_K_mol_atoms": {"50 K": 2.7, "100 K": 10.3, "200 K": 23.6, "298 K": 32.8, "600 K": 49.7, "1000 K": 62.3}, "isochoric_heat_capacity_J_per_K_mol_atoms": {"50 K": 6.3, "100 K": 15.7, "200 K": 22.0, "298 K": 23.5, "600 K": 24.6, "1000 K": 24.8}, "isochoric_specific_heat_at_298_K_J_per_g_K": 0.175, "mean_on_site_force_constant_N_per_m": {"Nb": 222, "Ir": 255, "Sn": 200}, "rms_displacement_along_one_axis_at_298_K_Å": {"Nb": 0.058, "Ir": 0.058, "Sn": 0.063}, "rms_displacement_along_one_axis_at_0_K_Å": {"Nb": 0.032, "Ir": 0.027, "Sn": 0.032}}, "structure": {"cell": {"a": 6.202}, "sites": [["Nb", "4a", 0, 0, 0], ["Ir", "4c", 0.25, 0.25, 0.25], ["Sn", "4b", 0.5, 0.5, 0.5]], "relaxed_in": "r²SCAN", "starting_structure": "a calculated one from the Alexandria database"}, "ground_state": {"method": "r²SCAN", "program": "dft", "energy_above_hull_meV_per_atom": 0, "magnetic_order": "none"}, "notes_on_the_results": {"notes": ["The zone's boundary is listed only where a wave doubles the cell. The softest mode there has 65% of its kinetic energy on Ir and 29% on Sn, and moves the atoms mostly across the wavevector. Ir moves furthest.", "The spectrum has no gap wider than 6 cm⁻¹."]}, "run_times": {"this_property": ["r²SCAN single point, 3 runs (3 atoms, 1,024 k-points): 9 to 32 s each on 4 vCPUs (AMD EPYC), summing to 72 s.", "r²SCAN single point, 21 runs: from 12 s (6 atoms, 512 k-points) to 31 s (12 atoms, 256 k-points) on 16 vCPUs (AMD EPYC), summing to 8.2 min.", "r²SCAN DFPT permittivity and Born charges with their ground state (3 atoms, 7×7×7 k-mesh, 9×9×9 k-mesh for the density and further k-points of its own for the field's response): 23 s on 4 vCPUs (AMD EPYC).", "phonopy, phonon spectrum and thermal properties from given force constants (3 atoms): 2 s on 4 vCPUs (AMD EPYC).", "phonopy, phonon density of states from given force constants (3 atoms): 2 s on 4 vCPUs (AMD EPYC).", "phonopy, phonon dispersion from given force constants (3 atoms): 1 s on 4 vCPUs (AMD EPYC).", "Together these used 2.3 vCPU-hours."]}}